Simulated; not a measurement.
{"formula": "MgSiO3", "space_group": "P2_1/c", "property": "dielectric response", "method": {"name": "r²SCAN perturbation theory, at 0 K", "program": "dft", "known_error": "In our tests against measurements, in r²SCAN, electronic permittivities of main-group and closed-shell compounds were typically 4% too high (65 crystals), and static ones under 20 were 4% off (85, mostly measured at room temperature)."}, "notes": ["The indices and the reflectance, at normal incidence, hold well below the gap and above the vibrations, and the polarisability is by Clausius and Mossotti's relation. A single permittivity is a mean over directions, and the single index and the reflectance follow from the mean electronic permittivity. The principal indices are listed lowest first, and the birefringence is their spread.", "Tensors have x along a and y in the plane of a and b, and a Born tensor is that of the atom at its site's listed position, with a row for each direction of the field. An element's sites are numbered in the structure's order.", "The listed frequencies are harmonic, at Γ and transverse, with each degenerate set given once. Stability away from Γ wasn't calculated.", "The remaining notes are on the crystal's structure and ground state.", "The gap in r²SCAN is typically 20 to 30% too narrow, by our tests."], "structure": {"cell": {"a": 9.375, "b": 8.81, "c": 5.166, "beta": 103.28}, "sites": [["Mg", "4e", 0.2441, 0.0127, 0.4574], ["Mg", "4e", 0.2489, 0.6536, 0.4652], ["Si", "4e", 0.0536, 0.1629, 0.825], ["Si", "4e", 0.4567, 0.159, 0.2527], ["O", "4e", 0.1057, 0.193, 0.1542], ["O", "4e", 0.1239, 0.6604, 0.7474], ["O", "4e", 0.1344, 0.0176, 0.7447], ["O", "4e", 0.3665, 0.6604, 0.1797], ["O", "4e", 0.3769, 0.5009, 0.6979], ["O", "4e", 0.3938, 0.2185, 0.5114]], "relaxed_in": "r²SCAN", "starting_structure": "a measured one from the Crystallography Open Database"}, "values": {"static_permittivity": 6.91, "electronic_permittivity": 2.73, "ionic_permittivity": 4.18, "refractive_index": 1.65, "principal_refractive_indices": [1.65, 1.651, 1.66], "birefringence": 0.01, "reflectance_below_the_gap": 0.061, "electronic_polarisability_Å3_per_formula_unit": 4.54, "static_permittivity_tensor": [[6.57, 0, 0.73], [0, 7.27, 0], [0.73, 0, 6.89]], "electronic_permittivity_tensor": [[2.73, 0, -0.02], [0, 2.72, 0], [-0.02, 0, 2.75]], "born_charges_e": [{"site": "Mg1", "mean": 2.13, "tensor": [[2.22, 0.03, 0], [0.02, 2.12, -0.06], [0.01, -0.09, 2.05]]}, {"site": "Mg2", "mean": 2.14, "tensor": [[2.18, 0.01, 0.02], [-0.01, 2.19, -0.03], [0.04, -0.03, 2.03]]}, {"site": "Si1", "mean": 3.14, "tensor": [[3.08, -0.08, -0.16], [0.02, 2.96, 0.09], [-0.16, -0.19, 3.36]]}, {"site": "Si2", "mean": 3.16, "tensor": [[3.07, 0.2, -0.07], [-0.01, 3.1, -0.08], [-0.07, -0.19, 3.31]]}, {"site": "O1", "mean": -1.81, "tensor": [[-1.38, 0.28, 0.11], [0.26, -1.69, -0.46], [0.13, -0.46, -2.35]]}, {"site": "O2", "mean": -1.78, "tensor": [[-2.22, 0.02, -0.14], [0.11, -1.55, 0.02], [-0.14, -0.04, -1.57]]}, {"site": "O3", "mean": -1.7, "tensor": [[-1.66, 0.37, 0.17], [0.39, -1.89, -0.09], [0.16, 0.02, -1.56]]}, {"site": "O4", "mean": -1.76, "tensor": [[-2.18, 0.03, -0.13], [-0.07, -1.54, -0.03], [-0.13, -0.04, -1.57]]}, {"site": "O5", "mean": -1.71, "tensor": [[-1.63, 0.33, -0.03], [0.34, -1.98, 0.16], [-0.03, 0.17, -1.53]]}, {"site": "O6", "mean": -1.8, "tensor": [[-1.49, -0.01, 0.21], [0, -1.72, -0.65], [0.2, -0.75, -2.18]]}], "infrared_active_frequencies_cm-1": [122, 154, 200, 200, 219, 221, 226, 240, 244, 262, 280, 280, 295, 298, 304, 321, 327, 341, 347, 353, 356, 363, 376, 399, 417, 422, 424, 435, 438, 458, 461, 471, 479, 484, 491, 507, 510, 536, 539, 557, 566, 645, 679, 725, 738, 848, 889, 902, 915, 931, 936, 1007, 1008, 1021, 1052, 1072, 1151], "permittivity_that_each_adds": [0.0, 0.05, 0.0, 0.02, 0.0, 0.21, 0.43, 0.01, 0.1, 0.0, 0.0, 0.15, 0.25, 0.0, 0.07, 0.02, 0.09, 0.34, 0.12, 0.11, 0.06, 0.07, 0.0, 0.0, 0.1, 0.02, 0.03, 0.02, 0.03, 0.12, 0.21, 0.02, 0.12, 0.16, 0.1, 0.33, 0.0, 0.04, 0.0, 0.07, 0.01, 0.03, 0.01, 0.01, 0.01, 0.11, 0.08, 0.0, 0.01, 0.09, 0.17, 0.03, 0.01, 0.0, 0.06, 0.07, 0.0], "other_optical_frequencies_cm-1": [123, 145, 158, 158, 166, 191, 196, 199, 205, 210, 235, 236, 245, 249, 280, 292, 303, 306, 327, 327, 341, 344, 346, 351, 374, 376, 390, 398, 409, 419, 422, 434, 453, 455, 467, 484, 513, 522, 527, 534, 546, 555, 582, 594, 664, 686, 742, 756, 849, 893, 917, 928, 929, 935, 1011, 1023, 1032, 1043, 1047, 1061], "highest_polar_longitudinal_frequency_cm-1": 1155}, "measured": ["Measured on MgSiO3 (Pbca): electronic permittivity 2.76 (along a, 60 K, polarised infrared reflectance).", "Measured on MgSiO3 (R-3): highest zone-centre phonon 802 cm⁻¹ (powder, 293 K, Raman spectroscopy).", "Measured: refractive index 1.66 (clinoenstatite, at 589 nm).", "Measured: refractive index 1.654 (clinoenstatite, at 589 nm).", "Measured: size of the birefringence 0.009 (clinoenstatite, single crystal, at 589 nm).", "Measured: static permittivity 6 (clinoenstatite)."], "ground_state": {"method": "r²SCAN", "program": "dft", "energy_above_hull_meV_per_atom": 0, "magnetic_order": "none"}, "notes_on_the_results": {"notes": ["Of the 4.18 that the ions add to the mean permittivity, 0.43 comes from the vibration at 226 cm⁻¹ (kinetic energy 63% O and 28% Mg) and 0.34 from that at 341 cm⁻¹ (61% O, 27% Mg and 12% Si). The lowest vibration that adds 0.1 or more is at 221 cm⁻¹ (57% Mg and 39% O), and adds 0.21. The polar vibrations' mean frequency, weighted by what each adds and taken over inverse squares, is 349 cm⁻¹. That leaves out those under 221 cm⁻¹, which together add only 0.07.", "The lowest optical vibration's kinetic energy is 60% O, 25% Si and 14% Mg, and the highest one's 57% O and 42% Si.", "The structure's symmetry forbids piezoelectricity."]}, "run_times": {"this_property": ["r²SCAN DFPT Γ-point phonons, permittivity and Born charges with their ground state (40 atoms, 24 k-points): 11 min on 16 vCPUs (AMD EPYC)."]}}